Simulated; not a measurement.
{"formula": "Ti10CuSn6", "space_group": "P-31m", "property": "magnetic moments under pressure", "method": {"name": "r²SCAN, from cells of slightly less and more volume with the shape and atoms relaxed, at 0 K", "program": "dft", "known_error": "In our tests of r²SCAN on three strongly magnetic metals, the net moment's fall with pressure was within 12% of the measured one in two of them, but three times too small in YFe₂, and in 29 crystals whose d ln m/d ln V was 1 or more, another meta-GGA found no magnetic order in half, and typically differed by a factor of two in the rest."}, "notes": ["The values leave out spin–orbit coupling.", "The remaining notes are on the crystal's structure and ground state.", "r²SCAN can give a metal moments that are too large, or that the real one lacks, and can choose the wrong order."], "caution": "The crystal's structure or ground state is in some doubt; see the notes after the results.", "structure": {"cell": {"a": 8.109, "c": 5.539}, "sites": [["Ti", "2c", "1/3", "2/3", 0], ["Ti", "2d", "1/3", "2/3", 0.5], ["Ti", "6k", 0.2567, 0, 0.2656], ["Cu", "1a", 0, 0, 0], ["Sn", "6k", 0.3877, 0, 0.7561]], "relaxed_in": "r²SCAN", "starting_structure": "a calculated one from the Materials Project"}, "values": {"log_moment_slope_with_log_volume": 3.87, "hydrostatic_bulk_modulus_GPa": 111}, "ground_state": {"method": "r²SCAN", "program": "dft", "energy_above_hull_meV_per_atom": 17, "magnetic_order": "antiferromagnetic", "kind_of_order_is_decided_in_this_method": false}, "notes_on_the_results": {"notes": ["With 2% less and more volume (steps of 0.02 in ln V), and the shape and atoms relaxed, in the same magnetic order, the pressure changes by +2.31 and −2.12 GPa, which is a bulk modulus of 111 GPa. Each 1% of volume changes a by 0.31% and c by 0.39%.", "The integral of the spin density's size, which is 0.42 μB per atom, changes by −7.98% when squeezed and by +7.52% when stretched, so d ln m/d ln V is 3.87.", "The remaining notes are on the crystal's structure and ground state.", "The magnetic order is undecided, since the lowest states are too close to rank with confidence.", "In its magnetic order, a distortion strains the crystal by up to 0.8% and shifts atoms by up to 0.08 Å, which is averaged out in the structure that is given."]}, "run_times": {"this_property": ["r²SCAN relaxation in a fixed cell, 9 runs (34 atoms, 150 k-points, spin-polarised): from 4.5 min (3 steps) to 14 min (4 steps) on 16 vCPUs (Intel Xeon), summing to 65 min."]}}